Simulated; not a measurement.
{"material": "amorphous Lu₀.₆Ta₀.₄O₁.₉ on monolayer WSe₂", "family": "amorphous insulators on monolayer channels", "design": {"channel": "WSe2", "host": "Lu", "guest": "Ta", "share": 0.4, "nitrogen": 0}, "what": "one periodic stack of amorphous Lu₀.₆Ta₀.₄O₁.₉ and monolayer WSe₂, with two interfaces", "formula": "Lu24Ta16W12H8O80Se24", "method": "A stack is periodic, with one perfect trigonal prismatic sheet of 12 formula units between the two faces of a film of the insulator. The film was melted and quenched alone by the learned potential PET-MAD, with every mass set to 25 u, and four hydrogens on each face, which extra anions balance (two H₂O in an oxide). Restraints kept it within 21 Å, the anions apart, and each hydrogen on an anion near its face. That potential, with D3's dispersion, laid the sheet on the film and set the stack's height. Then r²SCAN+rVV10 relaxed its atoms for up to about eight steps at Γ, and r²SCAN at one other k-point lined up the sheet and the film's middle by the potentials at their atoms. The insulator's edges are medians over 6 cells of the glass alone, which PET-MAD quenched and r²SCAN relaxed. They are from PBE0 with 1/ε∞ of exact exchange, in one snapshot of PET-MAD's zero-point and 300 K vibrations. The sheet is cut from the 2H crystal, as r²SCAN+rVV10 relaxes that. Its edges are the free sheet's in HSE06, each moved as spin–orbit coupling moves r²SCAN's. The code is our DFT code, but for the crystal, the spin–orbit shifts and the glass's ε∞, which are VASP's.", "check_against_measurements": {"summary": "This method failed its check, against 20 barriers for holes by photoemission on MoS₂ and WS₂ of one or more layers. A change of insulator was 1.31 eV off (root mean square), where 0.5 was allowed and predicting no change gives 1.28. The values were 1.0 eV off, and the worst, one each of TiO₂ and ZnO, 2.5 eV. Three changes of channel on silica were 0.95 eV off, against 0.57. Six conduction edges by internal photoemission were from 0.4 eV too low to 1.4 eV too high. These figures are from before hydrogen was tethered to the anions in the melt. The channel's gap, which the barrier for electrons subtracts, is unchecked, as are the density, the permittivity and the bonds.", "properties": {}}, "caveats": ["The barriers rest on the dipoles of the film's faces, which the potential and the assumed amount of hydrogen set, and the standard errors leave that out. The potential feels no long-range field, and nothing keeps a film unpolarised. So a stack's barriers are for the film's middle, between faces whose own can differ by 2 eV. An insulator that is grown on a sheet may meet it quite differently, and its screening of the sheet's gap isn't included.", "A stack has a gap if r²SCAN gives it over 0.3 eV at its one k-point. The others are averaged in, and the mean is unsound if they are the majority.", "By our own rule, a cell is partly crystallised if its cations' strongest Bragg peak is over half a perfect crystal's. Glassy ones have 0.15 to 0.4 of it, and some lie between.", "The hybrid's gaps of these glasses can miss those of real films by about 2 eV either way. Silica's is 9.9 eV against a measured 8.9 (Afanas'ev and Stesmans, 2000).", "The quick quench leaves defects in some films, such as molecules of water, or silicon with under four anions."], "this_stack": {"electron_barrier_ev": 1.789, "hole_barrier_ev": 2.393, "r2scan_gap_at_one_k_point_ev": 2.274}, "mean_of_all_stacks": {"electron_barrier_ev": 1.62, "hole_barrier_ev": 2.561, "percent_with_a_gap": 100.0}, "partly_crystallised": false, "strongest_bragg_peak_of_the_cations": 0.264, "closest_pair_across_without_hydrogen": {"atoms": "Se–O", "angstrom": 2.91}, "hydrogens_on_no_anion": 0, "oxygens_with_two_or_more_hydrogens": 0, "quench_ps": 13.8, "structure_from_learned_potential": {"lattice_angstrom": [[11.424, 0.0, 0.0], [-5.712, 9.894, 0.0], [0.0, 0.0, 23.757]], "sites_fractional": [["W", 0.1726, 0.6707, 0.0655], ["Se", 0.8406, 0.3388, 0.9962], ["Se", 0.8395, 0.3386, 0.1351], ["W", 0.3398, 0.0044, 0.0646], ["Se", 0.0077, 0.6721, 0.9953], ["Se", 0.0063, 0.6717, 0.1354], ["W", 0.173, 0.1705, 0.0653], ["Se", 0.8411, 0.8387, 0.994], ["Se", 0.8387, 0.8373, 0.1342], ["W", 0.3387, 0.504, 0.0637], ["Se", 0.0079, 0.1719, 0.9956], ["Se", 0.006, 0.1706, 0.1353], ["W", 0.5061, 0.8372, 0.0639], ["Se", 0.1711, 0.5034, 0.995], ["Se", 0.1743, 0.5049, 0.1352], ["W", 0.5067, 0.3381, 0.0644], ["Se", 0.1733, 0.0046, 0.9949], ["Se", 0.1733, 0.0029, 0.1343], ["W", 0.6736, 0.6717, 0.0636], ["Se", 0.339, 0.3361, 0.9945], ["Se", 0.3399, 0.3384, 0.1341], ["W", 0.8404, 0.0046, 0.0645], ["Se", 0.506, 0.6705, 0.9933], ["Se", 0.5053, 0.67, 0.1327], ["W", 0.6723, 0.1715, 0.065], ["Se", 0.339, 0.8375, 0.9954], ["Se", 0.3409, 0.838, 0.1346], ["W", 0.841, 0.5064, 0.0649], ["Se", 0.5062, 0.1709, 0.9947], ["Se", 0.5056, 0.1716, 0.1344], ["W", 0.0062, 0.8375, 0.0647], ["Se", 0.674, 0.5038, 0.9944], ["Se", 0.6737, 0.5064, 0.1338], ["W", 0.0073, 0.3381, 0.0657], ["Se", 0.6734, 0.006, 0.9948], ["Se", 0.6723, 0.0033, 0.1342], ["Lu", 0.5154, 0.0934, 0.3315], ["Lu", 0.6704, 0.4489, 0.4205], ["Ta", 0.4836, 0.313, 0.5325], ["O", 0.274, 0.9864, 0.469], ["O", 0.6667, 0.2065, 0.2629], ["O", 0.4571, 0.2991, 0.4461], ["O", 0.2055, 0.3447, 0.5979], ["O", 0.7594, 0.4403, 0.7561], ["O", 0.5296, 0.6656, 0.7783], ["Ta", 0.2835, 0.1462, 0.4353], ["O", 0.2738, 0.8488, 0.3675], ["O", 0.9334, 0.0048, 0.6197], ["O", 0.8282, 0.0054, 0.2634], ["O", 0.6599, 0.7786, 0.6043], ["O", 0.9651, 0.0556, 0.5169], ["Lu", 0.8699, 0.7504, 0.3661], ["Lu", 0.9804, 0.7336, 0.4978], ["O", 0.4621, 0.3974, 0.5948], ["O", 0.5243, 0.0065, 0.418], ["O", 0.6299, 0.3001, 0.3566], ["O", 0.9265, 0.3119, 0.6335], ["O", 0.0079, 0.9942, 0.3429], ["O", 0.6606, 0.093, 0.7679], ["O", 0.5329, 0.3925, 0.2508], ["O", 0.0147, 0.5426, 0.6867], ["Ta", 0.7703, 0.428, 0.8367], ["Lu", 0.9168, 0.0211, 0.4305], ["Lu", 0.0747, 0.6301, 0.3653], ["O", 0.0595, 0.0383, 0.7104], ["O", 0.5121, 0.1698, 0.5484], ["O", 0.7097, 0.894, 0.4747], ["O", 0.2634, 0.3895, 0.7011], ["O", 0.69, 0.0031, 0.5656], ["Lu", 0.6695, 0.7613, 0.7024], ["Lu", 0.2383, 0.5915, 0.5152], ["O", 0.9184, 0.5188, 0.5271], ["O", 0.0411, 0.3979, 0.5325], ["O", 0.9376, 0.4845, 0.3001], ["Ta", 0.0001, 0.2544, 0.8142], ["O", 0.1393, 0.1819, 0.4272], ["Ta", 0.9062, 0.3721, 0.4733], ["Lu", 0.3175, 0.5482, 0.7638], ["O", 0.0794, 0.8127, 0.7009], ["O", 0.6142, 0.6187, 0.4332], ["Ta", 0.2814, 0.8335, 0.8195], ["Ta", 0.6533, 0.8619, 0.2957], ["O", 0.0511, 0.2662, 0.3283], ["O", 0.1581, 0.8916, 0.8261], ["O", 0.6958, 0.5636, 0.3336], ["O", 0.3644, 0.0181, 0.2614], ["O", 0.9609, 0.2222, 0.7359], ["O", 0.3696, 0.9376, 0.7488], ["O", 0.8203, 0.5122, 0.6269], ["Lu", 0.5131, 0.5372, 0.3013], ["Ta", 0.3424, 0.8621, 0.4404], ["O", 0.3874, 0.9154, 0.6386], ["O", 0.2171, 0.066, 0.6281], ["O", 0.8262, 0.7663, 0.538], ["O", 0.5176, 0.7148, 0.3463], ["O", 0.32, 0.1065, 0.3634], ["O", 0.554, 0.9432, 0.2892], ["Lu", 0.6501, 0.0637, 0.8557], ["Ta", 0.8048, 0.921, 0.558], ["Lu", 0.8837, 0.6226, 0.7083], ["O", 0.6771, 0.52, 0.8541], ["Lu", 0.0214, 0.9404, 0.7865], ["O", 0.6155, 0.721, 0.2485], ["Ta", 0.535, 0.0176, 0.7062], ["O", 0.8405, 0.7503, 0.6587], ["Lu", 0.1821, 0.9593, 0.3042], ["O", 0.087, 0.8397, 0.5775], ["Lu", 0.6953, 0.5992, 0.5943], ["O", 0.9985, 0.0887, 0.8271], ["O", 0.2217, 0.5643, 0.3467], ["O", 0.0117, 0.431, 0.4093], ["O", 0.8754, 0.1879, 0.8845], ["Lu", 0.674, 0.6997, 0.8366], ["O", 0.6713, 0.2601, 0.8707], ["O", 0.3962, 0.6103, 0.5691], ["Ta", 0.3687, 0.4927, 0.6358], ["O", 0.9305, 0.5595, 0.8731], ["O", 0.1411, 0.0998, 0.2497], ["O", 0.8989, 0.3518, 0.8053], ["Lu", 0.3068, 0.9885, 0.5702], ["O", 0.237, 0.6813, 0.7687], ["Lu", 0.0731, 0.2147, 0.6666], ["O", 0.9695, 0.8689, 0.4382], ["Ta", 0.9716, 0.4836, 0.6051], ["O", 0.718, 0.3041, 0.467], ["O", 0.2834, 0.1966, 0.52], ["O", 0.6246, 0.1816, 0.6716], ["O", 0.1559, 0.6271, 0.5949], ["Lu", 0.6343, 0.0904, 0.4971], ["Lu", 0.7228, 0.4082, 0.2854], ["Lu", 0.1267, 0.2603, 0.5183], ["O", 0.6443, 0.4716, 0.5158], ["O", 0.1661, 0.7077, 0.4638], ["Lu", 0.4986, 0.8267, 0.5976], ["O", 0.1756, 0.3908, 0.8197], ["O", 0.8896, 0.6013, 0.4175], ["O", 0.2066, 0.6826, 0.8748], ["O", 0.3574, 0.6423, 0.6739], ["Ta", 0.0472, 0.9206, 0.6451], ["O", 0.7508, 0.8777, 0.3696], ["O", 0.5498, 0.5659, 0.668], ["O", 0.0245, 0.7617, 0.3169], ["O", 0.8202, 0.7677, 0.7724], ["Ta", 0.5853, 0.7566, 0.4232], ["Lu", 0.219, 0.7305, 0.6818], ["Lu", 0.8192, 0.2972, 0.7173], ["O", 0.4123, 0.7285, 0.4485], ["O", 0.7153, 0.9028, 0.863], ["O", 0.4166, 0.8951, 0.5236], ["Ta", 0.0083, 0.1071, 0.2885], ["O", 0.341, 0.4051, 0.351], ["O", 0.8599, 0.1875, 0.4678], ["O", 0.2325, 0.4358, 0.4585], ["Ta", 0.1931, 0.4095, 0.379], ["O", 0.4393, 0.9325, 0.8603], ["O", 0.5999, 0.9029, 0.6835], ["H", 0.4668, 0.3139, 0.2309], ["H", 0.9552, 0.4102, 0.3001], ["H", 0.3879, 0.9673, 0.2362], ["H", 0.6694, 0.1508, 0.2334], ["H", 0.0255, 0.5828, 0.8715], ["H", 0.8119, 0.9641, 0.868], ["H", 0.2372, 0.7052, 0.9132], ["H", 0.8665, 0.2615, 0.9]]}, "structure_after_r2scan": {"lattice_angstrom": [[11.424, 0.0, 0.0], [-5.712, 9.894, 0.0], [0.0, 0.0, 23.757]], "sites_fractional": [["W", 0.1771, 0.6781, 0.0652], ["Se", 0.8452, 0.3467, 0.9957], ["Se", 0.8442, 0.3463, 0.1356], ["W", 0.3447, 0.0127, 0.0647], ["Se", 0.0119, 0.6799, 0.9948], ["Se", 0.0118, 0.68, 0.1358], ["W", 0.178, 0.1779, 0.0655], ["Se", 0.8455, 0.8463, 0.994], ["Se", 0.844, 0.8452, 0.1349], ["W", 0.3435, 0.5114, 0.0637], ["Se", 0.0132, 0.1792, 0.9952], ["Se", 0.0107, 0.1778, 0.136], ["W", 0.5111, 0.8451, 0.0638], ["Se", 0.1754, 0.5103, 0.9945], ["Se", 0.1788, 0.5121, 0.1354], ["W", 0.5119, 0.3462, 0.0649], ["Se", 0.1781, 0.0125, 0.9942], ["Se", 0.1786, 0.0106, 0.135], ["W", 0.678, 0.6792, 0.064], ["Se", 0.3442, 0.3439, 0.9943], ["Se", 0.3445, 0.3465, 0.1349], ["W", 0.8448, 0.0127, 0.0646], ["Se", 0.5108, 0.6781, 0.993], ["Se", 0.5095, 0.6777, 0.1332], ["W", 0.6769, 0.1795, 0.0651], ["Se", 0.3438, 0.8457, 0.995], ["Se", 0.3456, 0.8455, 0.1348], ["W", 0.8458, 0.5141, 0.0651], ["Se", 0.5109, 0.1796, 0.9943], ["Se", 0.5103, 0.1792, 0.1352], ["W", 0.0117, 0.8458, 0.0648], ["Se", 0.6788, 0.512, 0.9944], ["Se", 0.6792, 0.5145, 0.1349], ["W", 0.0112, 0.3449, 0.0657], ["Se", 0.6777, 0.014, 0.9943], ["Se", 0.6768, 0.0112, 0.1347], ["Lu", 0.5133, 0.09, 0.3321], ["Lu", 0.6695, 0.4475, 0.4212], ["Ta", 0.4825, 0.3098, 0.5322], ["O", 0.2731, 0.9839, 0.469], ["O", 0.6651, 0.2037, 0.2636], ["O", 0.4556, 0.2974, 0.4464], ["O", 0.2027, 0.3413, 0.5972], ["O", 0.7609, 0.4406, 0.7571], ["O", 0.5295, 0.6626, 0.7772], ["Ta", 0.2817, 0.1437, 0.4355], ["O", 0.2718, 0.8461, 0.3676], ["O", 0.9334, 0.0029, 0.6182], ["O", 0.8266, 0.0016, 0.2631], ["O", 0.6596, 0.7774, 0.604], ["O", 0.9639, 0.051, 0.5154], ["Lu", 0.8684, 0.7487, 0.3651], ["Lu", 0.9793, 0.7324, 0.4972], ["O", 0.4588, 0.395, 0.594], ["O", 0.5233, 0.0032, 0.4177], ["O", 0.6295, 0.2972, 0.3576], ["O", 0.9273, 0.311, 0.635], ["O", 0.0045, 0.9917, 0.3421], ["O", 0.6607, 0.0925, 0.7672], ["O", 0.5308, 0.3879, 0.2507], ["O", 0.0145, 0.5425, 0.6871], ["Ta", 0.7704, 0.4265, 0.8379], ["Lu", 0.9148, 0.0198, 0.4287], ["Lu", 0.0743, 0.6286, 0.3654], ["O", 0.0547, 0.0368, 0.7096], ["O", 0.5106, 0.166, 0.548], ["O", 0.7084, 0.8911, 0.4737], ["O", 0.2616, 0.3863, 0.7007], ["O", 0.6888, 1.0, 0.5645], ["Lu", 0.6689, 0.7602, 0.7012], ["Lu", 0.2357, 0.5884, 0.5149], ["O", 0.9174, 0.5172, 0.5274], ["O", 0.0379, 0.3939, 0.5331], ["O", 0.9368, 0.4825, 0.3002], ["Ta", 0.9996, 0.2537, 0.8151], ["O", 0.138, 0.1796, 0.4264], ["Ta", 0.9051, 0.3702, 0.4735], ["Lu", 0.3173, 0.5464, 0.763], ["O", 0.079, 0.8127, 0.7014], ["O", 0.6087, 0.6134, 0.4332], ["Ta", 0.2826, 0.8341, 0.82], ["Ta", 0.6513, 0.8585, 0.2945], ["O", 0.0485, 0.2616, 0.3292], ["O", 0.159, 0.8919, 0.8267], ["O", 0.694, 0.56, 0.3339], ["O", 0.3627, 0.0158, 0.2613], ["O", 0.9594, 0.2212, 0.7367], ["O", 0.3709, 0.9398, 0.7496], ["O", 0.8188, 0.5099, 0.6276], ["Lu", 0.512, 0.5344, 0.3011], ["Ta", 0.3406, 0.8593, 0.4406], ["O", 0.3862, 0.9133, 0.6387], ["O", 0.2196, 0.0625, 0.6296], ["O", 0.8226, 0.762, 0.537], ["O", 0.5155, 0.711, 0.3458], ["O", 0.3221, 0.1058, 0.3638], ["O", 0.5516, 0.94, 0.2891], ["Lu", 0.6496, 0.0622, 0.8549], ["Ta", 0.8037, 0.9183, 0.5566], ["Lu", 0.8824, 0.6221, 0.7086], ["O", 0.6789, 0.5203, 0.8551], ["Lu", 0.0226, 0.9401, 0.7858], ["O", 0.613, 0.7161, 0.2478], ["Ta", 0.5335, 0.0173, 0.7054], ["O", 0.8404, 0.7495, 0.658], ["Lu", 0.1813, 0.9579, 0.305], ["O", 0.0849, 0.8393, 0.5766], ["Lu", 0.6927, 0.5953, 0.5939], ["O", 0.9953, 0.0861, 0.8271], ["O", 0.2192, 0.5606, 0.3467], ["O", 0.0095, 0.4295, 0.4094], ["O", 0.8746, 0.1873, 0.8855], ["Lu", 0.6741, 0.6984, 0.8358], ["O", 0.6695, 0.2583, 0.8712], ["O", 0.3939, 0.6086, 0.569], ["Ta", 0.3659, 0.4886, 0.635], ["O", 0.929, 0.5523, 0.8768], ["O", 0.1411, 0.0964, 0.2494], ["O", 0.8973, 0.3499, 0.8064], ["Lu", 0.3054, 0.9864, 0.57], ["O", 0.2399, 0.6827, 0.769], ["Lu", 0.0692, 0.214, 0.6668], ["O", 0.9681, 0.8672, 0.4374], ["Ta", 0.9703, 0.4818, 0.6055], ["O", 0.7164, 0.3018, 0.4682], ["O", 0.2816, 0.1933, 0.5199], ["O", 0.6239, 0.1827, 0.6717], ["O", 0.154, 0.6251, 0.5949], ["Lu", 0.6335, 0.0879, 0.4965], ["Lu", 0.7209, 0.4048, 0.2863], ["Lu", 0.1232, 0.2558, 0.5177], ["O", 0.6433, 0.4696, 0.5156], ["O", 0.1641, 0.7044, 0.4637], ["Lu", 0.4975, 0.8243, 0.5974], ["O", 0.1753, 0.3897, 0.82], ["O", 0.8884, 0.6001, 0.4173], ["O", 0.2024, 0.6816, 0.8751], ["O", 0.3534, 0.6379, 0.6738], ["Ta", 0.0466, 0.9196, 0.645], ["O", 0.7477, 0.8737, 0.3685], ["O", 0.5483, 0.5644, 0.6668], ["O", 0.0236, 0.7598, 0.3167], ["O", 0.8214, 0.7666, 0.7721], ["Ta", 0.582, 0.7527, 0.4226], ["Lu", 0.218, 0.7285, 0.6821], ["Lu", 0.8177, 0.2962, 0.7181], ["O", 0.4089, 0.7246, 0.4481], ["O", 0.7153, 0.9025, 0.8618], ["O", 0.4151, 0.8917, 0.5234], ["Ta", 0.0077, 0.1052, 0.2871], ["O", 0.3389, 0.4019, 0.3508], ["O", 0.8598, 0.1851, 0.4673], ["O", 0.2291, 0.4317, 0.4586], ["Ta", 0.1908, 0.4056, 0.3789], ["O", 0.4396, 0.9304, 0.8616], ["O", 0.5981, 0.9014, 0.6834], ["H", 0.4625, 0.304, 0.2346], ["H", 0.9531, 0.4072, 0.3006], ["H", 0.3889, 0.9645, 0.2376], ["H", 0.668, 0.1479, 0.2341], ["H", 0.0259, 0.5821, 0.8735], ["H", 0.8126, 0.9639, 0.8651], ["H", 0.2315, 0.7074, 0.9135], ["H", 0.8657, 0.2626, 0.8991]]}, "definitions": "The barrier for holes is the channel's valence edge less the insulator's, and that for electrons is the insulator's conduction edge less the channel's. By our own rule, the glass's valence edge passes over one filled level for every 20 anions, which in oxides usually puts it 0.2 to 0.7 eV under the highest, and with nitrogen can put it further. Its conduction edge passes over up to as many empty levels that are spread over fewer than ten atoms.", "run_times": ["r²SCAN and HSE06 on the channel in our DFT code, 2 runs (3 to 12 atoms): 24 to 45 s each on 16 vCPUs (AMD EPYC, Intel Xeon).", "melt, quench and vibrations of the glass with PET-MAD, 6 runs (99 atoms): 1,550 to 3,095 s each on 4 vCPUs (AMD EPYC).", "r²SCAN relaxation of the glass in our DFT code, 6 runs (99 atoms): 196 to 558 s each on 16 vCPUs (AMD EPYC, Intel Xeon).", "levels of the glass in our DFT code, once with HSE06 and twice with dielectric-dependent PBE0, 6 runs (99 atoms): 344 to 641 s each on 16 vCPUs (AMD EPYC).", "melt and quench of the film with PET-MAD, 16 runs (128 atoms): 2,063 to 2,522 s each on 4 vCPUs (AMD EPYC).", "relaxation of the sheet on the film with PET-MAD and D3, 16 runs (164 atoms): 469 to 928 s each on 4 vCPUs (AMD EPYC).", "r²SCAN+rVV10 relaxation of the stack in our DFT code, 16 runs (164 atoms): 103 to 261 s each on 16 vCPUs (AMD EPYC)."]}